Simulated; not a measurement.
{"formula": "In2GeSe4", "space_group": "C2/m", "property": "electric field gradients and quadrupole couplings", "method": {"name": "r²SCAN+rVV10", "program": "dft", "known_error": "In our tests on 74 crystals, 83 quadrupole couplings of various elements lay typically 10% from the measured ones, and within 25% four times in five, though small ones can be far off."}, "notes": ["The gradients are for atoms at rest. Vzz is the tensor's principal value of largest size. A coupling is the size of eQVzz/h, for the isotope's tabulated quadrupole moment Q (Stone, IAEA, INDC(NDS)-0833, 2021). A site's number counts its element's sites in the structure's order.", "Spin–orbit coupling is left out, which can move the gradients at and beside In. In our tests it moved some heavy elements' by next to nothing, and Bi's in Bi₂Se₃ by over half."], "caution": "The crystal's structure or ground state is in some doubt; see the notes after the results.", "structure": {"cell": {"a": 14.169, "b": 3.993, "c": 6.787, "beta": 114.85}, "sites": [["In", "4i", 0.27, 0, 0.2872], ["Ge", "2a", 0, 0, 0], ["Se", "4i", 0.1206, 0, 0.4467], ["Se", "4i", 0.3637, 0, 0.0131]], "relaxed_in": "r²SCAN+rVV10", "starting_structure": "a calculated one from the Alexandria database"}, "values": {"sites": {"In": {"Vzz_1e21_V_per_m2": -3.84, "asymmetry": 0.42, "Vzz_axis": "towards a neighbouring Se", "isotope": "115In", "quadrupole_coupling_size_MHz": 71.6, "highest_NQR_line_MHz": 11.8}, "Ge": {"Vzz_1e21_V_per_m2": -1.42, "asymmetry": 0.72, "isotope": "73Ge", "quadrupole_coupling_size_MHz": 6.72, "highest_NQR_line_MHz": 1.07}, "Se1": {"Vzz_1e21_V_per_m2": 8.26, "asymmetry": 0.75}, "Se2": {"Vzz_1e21_V_per_m2": -9.16, "asymmetry": 0.41}}}, "ground_state": {"method": "r²SCAN+rVV10", "program": "dft", "energy_above_hull_meV_per_atom": 64, "magnetic_order": "none"}, "notes_on_the_results": {"notes": ["By Löwdin's projections, In's p orbital along the axis of Vzz holds 0.54 electrons, and the two across it 0.52 each on average. These counts move charge from anions to cations, so they compare only between sites with like neighbours, and to about 0.03 electron. In our tests an imbalance of under 0.2 electron followed the gradient poorly.", "The remaining notes are on the crystal's structure and ground state.", "In r²SCAN+rVV10, a gap as narrow as this crystal's is often half the real one, or less."]}, "run_times": {"this_property": ["r²SCAN+rVV10 single point with electric field gradients (7 atoms, 240 k-points): 22 s on 4 vCPUs (AMD EPYC).", "r²SCAN+rVV10 single point (7 atoms, 240 k-points): 22 s on 4 vCPUs (AMD EPYC).", "Together these used 2.9 vCPU-minutes."]}}